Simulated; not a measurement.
{"formula": "C9H7ClN2", "space_group": "P-1", "property": "effective masses", "method": {"name": "r²SCAN+rVV10 without spin–orbit coupling or phonons, as the bare bands' conductivity masses, averaged over each edge's carriers at 300 K", "program": "The DFT code and BoltzTraP2 26.3.1"}, "notes": ["A carrier's mass is the harmonic mean over directions.", "The distance to the next band is the least at one k-point, among the states within 0.1 eV of the edge.", "Coordinates of k are in the reciprocal axes of the conventional cell.", "The remaining notes are on the crystal's structure and ground state.", "In a crystal of molecules, the gap in r²SCAN+rVV10 was typically 35 to 45% narrower than by G₀W₀ in our tests."], "caution": "Some of these results are doubtful; see the notes after them.", "structure": {"cell": {"a": 6.799, "b": 7.176, "c": 9.3, "alpha": 69.71, "beta": 72.29, "gamma": 64.98}, "sites": [["C", "2i", 0.0316, 0.2299, 0.1022], ["C", "2i", 0.058, 0.2579, 0.8055], ["C", "2i", 0.0813, 0.2721, 0.6468], ["C", "2i", 0.1591, 0.7423, 0.9501], ["C", "2i", 0.2422, 0.2348, 0.8612], ["C", "2i", 0.2797, 0.2657, 0.5479], ["C", "2i", 0.3762, 0.7236, 0.844], ["C", "2i", 0.4447, 0.2267, 0.7585], ["C", "2i", 0.4616, 0.2428, 0.6038], ["H", "2i", 0.0607, 0.7091, 0.3943], ["H", "2i", 0.2964, 0.2784, 0.4256], ["H", "2i", 0.3581, 0.8527, 0.7377], ["H", "2i", 0.3836, 0.7629, 0.4768], ["H", "2i", 0.4452, 0.5746, 0.8085], ["H", "2i", 0.4175, 0.7922, 0.1953], ["H", "2i", 0.4911, 0.7264, 0.9025], ["N", "2i", 0.1398, 0.7309, 0.0977], ["N", "2i", 0.2221, 0.2201, 0.0145], ["Cl", "2i", 0.009, 0.2051, 0.2999]], "relaxed_in": "r²SCAN+rVV10", "starting_structure": "a measured one from the Crystallography Open Database"}, "values": {"electron_mass_mₑ": 4.7, "electron_masses_by_direction_mₑ": {"at 6° from [1−1−1]": 1.8, "at 15° from a": 20, "at 22° from [01−1]": 36}, "electron_density_of_states_mass_mₑ": 10, "effective_density_of_conduction_states_at_300_K_per_cm3": 8.1e+20, "conduction_bottom_at": "zone-boundary point k = (0.5, 0.5, 0.5)", "distance_to_the_next_conduction_band_eV": 0.12, "hole_mass_mₑ": 3.9, "hole_masses_by_direction_mₑ": {"at 13° from a": 2.2, "at 14° from the normal to the ab plane": 4.3, "at 22° from the normal to the ac plane": 15}, "hole_density_of_states_mass_mₑ": 10, "effective_density_of_valence_states_at_300_K_per_cm3": 8.1e+20, "valence_top_at": "zone-boundary point k = (0, 0, 0.5)", "distance_to_the_next_valence_band_eV": 0.0}, "ground_state": {"method": "r²SCAN+rVV10", "program": "dft", "energy_above_hull_meV_per_atom": 274, "magnetic_order": "none"}, "notes_on_the_results": {"notes": ["The valence band comes within 0.02 eV of its top at the zone-boundary point k = (0.5, 0.5, 0.5) too.", "HSE06 puts a band edge in another valley, so the masses may differ from these.", "A check of the slopes at some points suggests that the interpolation makes the holes about 8% too heavy.", "The remaining notes are on the crystal's structure and ground state.", "Its volume ends 6% smaller than in the measured structure from which it began. The calculation leaves out thermal and zero-point expansion."], "on_the_method": {"known_error": "We have no test on crystals of molecules or on bands as narrow as its electrons' and holes', whose masses depend strongly on the functional, and whose real carriers often hop as small polarons."}}, "run_times": {"this_property": ["r²SCAN+rVV10 single point with band energies, 6 runs (38 atoms, 36 k-points): from 4 s (bands at 1 k-point) to 25 s (bands at 320 k-points) on 16 vCPUs, summing to 1.7 min.", "BoltzTraP2, band interpolation and Boltzmann transport (38 atoms, 7 bands, 618 irreducible k-points): 9 s on 4 vCPUs (AMD EPYC).", "Together these used 27 vCPU-minutes."]}}